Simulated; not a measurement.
{"formula": "Ti3NbIn2", "space_group": "P-3m1", "property": "electric field gradients and quadrupole couplings", "method": {"name": "r²SCAN", "program": "dft", "known_error": "In our tests on 74 crystals, none a known magnet or with a U, 83 quadrupole couplings lay typically 10% from the measured ones, but small ones can be far off, and in four salts with nearly degenerate d orbitals Fe's Mössbauer splittings were mostly 1.6 to 3 times too large."}, "notes": ["The gradients are for atoms at rest. Vzz is the tensor's principal value of largest size. A coupling is the size of eQVzz/h, for the isotope's tabulated quadrupole moment Q (Stone, IAEA, INDC(NDS)-0833, 2021). A site's number counts its element's sites in the structure's order.", "Spin–orbit coupling is left out, which can move the gradients at and beside In. In our tests it moved some heavy elements' by next to nothing, and Bi's in Bi₂Se₃ by over half.", "The gradients are those of the magnetic state, whose order, uneven filling of the orbitals or slight distortion can give a site a gradient or an asymmetry that the structure's symmetry forbids. Where it makes a site's atoms differ, the largest is given. An NQR line leaves out the hyperfine field of that order, which would split it."], "caution": "Some of these results are doubtful; see the notes after them.", "structure": {"cell": {"a": 4.682, "c": 5.794}, "sites": [["Ti", "1a", 0, 0, 0], ["Ti", "2d", "1/3", "2/3", 0.3267], ["Nb", "1b", 0, 0, 0.5], ["In", "2d", "1/3", "2/3", 0.8075]], "relaxed_in": "r²SCAN", "starting_structure": "a guess, made by putting other elements into another crystal's structure, and relaxing or resizing it with learned potentials"}, "values": {"sites": {"Ti1": {"Vzz_1e21_V_per_m2": -4.27, "asymmetry": 0.0, "isotope": "49Ti", "quadrupole_coupling_size_MHz": 25.5, "highest_NQR_line_MHz": 5.47}, "Ti2": {"Vzz_1e21_V_per_m2": 3.02, "asymmetry": 0.0, "isotope": "49Ti", "quadrupole_coupling_size_MHz": 18.0, "highest_NQR_line_MHz": 3.87}, "Nb": {"Vzz_1e21_V_per_m2": -1.5, "asymmetry": 0.0, "isotope": "93Nb", "quadrupole_coupling_size_MHz": 11.6, "highest_NQR_line_MHz": 1.93}, "In": {"Vzz_1e21_V_per_m2": 2.49, "asymmetry": 0.0, "Vzz_axis": "along c (towards a neighbouring Ti)", "isotope": "115In", "quadrupole_coupling_size_MHz": 46.5, "highest_NQR_line_MHz": 7.75}}}, "ground_state": {"method": "r²SCAN", "program": "dft", "energy_above_hull_meV_per_atom": 0, "magnetic_order": "antiferromagnetic", "kind_of_order_is_decided_in_this_method": false}, "notes_on_the_results": {"notes": ["By Löwdin's projections, In's p orbital along the axis of Vzz holds 0.89 electrons, and the two across it 0.93 each on average. These counts move charge from anions to cations, so they compare only between sites with like neighbours, and to about 0.03 electron. In our tests an imbalance of under 0.2 electron followed the gradient poorly.", "At Ti1, Ti2 and Nb, a coarser mesh of k-points may change the gradient by up to a quarter, or by 0.04 × 10²¹ V/m² where it is small.", "The remaining notes are on the crystal's structure and ground state.", "The magnetic order is undecided, since the lowest states are too close to rank with confidence. Only some starts reach its moments, and DFT often gives such a metal moments that the real one lacks, so this one's may not be real."]}, "run_times": {"this_property": ["r²SCAN single point with electric field gradients, 2 runs (6 atoms, spin-polarised): 62 s (2,112 k-points) and 2.0 min (3,888 k-points) on 16 vCPUs (AMD EPYC).", "r²SCAN single point (6 atoms, 972 k-points, spin-polarised): 2.3 min on 4 vCPUs (AMD EPYC).", "Together these used 58 vCPU-minutes."]}}